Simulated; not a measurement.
{"formula": "CdMn2SnO6", "space_group": "R3", "property": "refractive index and optical absorption", "method": {"name": "r²SCAN+U by independent particles, moved to HSE06's gap, without excitons, local fields, phonons or spin–orbit coupling", "program": "dft", "known_error": "We have no test on magnets, and in our tests on 54 other crystals with direct gaps over 1.2 eV, it missed the refractive index measured below the gap by 3% on average."}, "notes": ["In a magnet one shift for all transitions is crude, and those within an ion's own shell, which colour many such crystals, are missing.", "The onsets share the error of HSE06's gap. In our tests on 44 magnetic insulators of 3d metals, HSE06 missed the measured gap, mostly an edge of absorption, by 0.7 eV on average, and was usually too wide.", "Coordinates of k are in the reciprocal axes of the conventional cell.", "The remaining notes are on the crystal's structure and ground state.", "In our tests on oxides, the gap in r²SCAN with a U missed measured ones by 0.5 eV on average, and was about as often too wide as too narrow.", "r²SCAN+U can choose the wrong magnetic order, or give one to a crystal that really has none."], "values": {"refractive_index_at_long_wavelengths": 2.56, "electronic_permittivity": 6.54, "refractive_index_at_589_nm": 3.58, "refractive_index_at_589_nm_by_polarisation": {"across c": 3.43, "along c": 3.94}, "birefringence_at_long_wavelengths": 0.034, "birefringence_at_589_nm": 0.507, "abbe_number": null, "onset_of_direct_absorption_at_1_per_μm_eV": 1.84, "onset_above_band_gap_eV": 0.23, "onset_of_direct_absorption_at_10_per_μm_eV": 1.94, "direct_absorption_at_589_nm_per_μm": 28, "efficiency_of_an_ideal_solar_cell_0.5_μm_thick_by_direct_absorption_percent": 22.1}, "structure": {"cell": {"a": 5.258, "c": 14.441}, "sites": [["Cd", "3a", 0, 0, 0], ["Mn", "3a", 0, 0, 0.2138], ["Mn", "3a", 0, 0, 0.7282], ["Sn", "3a", 0, 0, 0.5215], ["O", "9b", 0.0371, 0.366, 0.7972], ["O", "9b", 0.0666, 0.7292, 0.284]], "relaxed_in": "r²SCAN+U (U = 1.7 eV on Mn)", "starting_structure": "a calculated one from the Alexandria database"}, "ground_state": {"method": "r²SCAN+U", "program": "dft", "energy_above_hull_meV_per_atom": 50, "magnetic_order": "ferromagnetic"}, "notes_on_the_results": {"notes": ["Every transition is moved up by 0.81 eV, which makes the least direct gap 1.84 eV, as in HSE06. The band gap in HSE06 is 1.61 eV, and without phonons nothing is absorbed between the two.", "The transition across r²SCAN+U's least direct gap, at the zone-boundary point k = (0.5, 0, 0.5), is weak: its Kane energy 2|p|²/m is 0.38 eV, as a mean over polarisations (0.46 across c and 0.22 along c). No transition at that point up to 3.0 eV higher has a mean Kane energy of 1 eV.", "The polarisations' onsets lie close together: their spread, from where one reaches 1 per μm to where all do, is 0.01 eV.", "Up to 9 eV, the mean ε₂, smoothed by 0.1 eV, has peaks of 9.6 at 2.2 eV and 4.0 at 5.7 eV.", "Light of 589 nm lies above the direct gap, so the index there is the real part of a complex one, which we haven't tested and which can change fast with the wavelength. The mean index doesn't rise from 656 nm to 486, where it is 3.67 and 2.05, so it has no Abbe number.", "Sunlight (AM1.5G) offers 25.1 mA/cm² above the band gap of 1.61 eV, of which a film 500 nm thick on a mirror, with no reflection at its front, absorbs 18.4 by direct transitions. With only the radiative loss of a perfect absorber with that gap, a film's efficiency would be 22.1%."]}, "run_times": {"this_property": ["HSE06 single point with band energies (10 atoms, 4×4×4 k-mesh, bands at 2 k-points, spin-polarised): 46 s on 16 vCPUs (Intel Xeon).", "r²SCAN+U single point with independent-particle optics (10 atoms, 8×8×8 k-mesh, 92 bands, k·p interpolation between the k-points, spin-polarised): 66 s on 16 vCPUs (Intel Xeon).", "r²SCAN+U single point with independent-particle optics (10 atoms, 8×8×8 k-mesh, 1 k-point for the optics, 24 empty bands, spin-polarised): 34 s on 16 vCPUs (Intel Xeon).", "Together these used 39 vCPU-minutes."]}}